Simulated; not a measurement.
{"material": "monolayer HfSe₂ on graphite", "family": "contacts to monolayer semiconductors", "design": {"channel": "HfSe2", "contact": "graphite", "face": null}, "system": "monolayer HfSe₂ on graphite", "channel": "HfSe₂", "contact": "graphite", "contact_structure": "Bernal", "contact_face": "(0001)", "method": "One unstrained sheet on a slab of the contact, relaxed in r²SCAN+rVV10 by our DFT code, with 0.1 eV of Gaussian smearing, from a structure that the learned potential PET-MAD had chosen and relaxed. The free sheet's HSE06 band edges, with spin–orbit shifts from r²SCAN in VASP, are placed by the electrostatic potential at the sheet's innermost atoms. The values are the cells' weighted mean.", "check_against_measurements": {"summary": "Against published spectra of 18 monolayers on clean conductors (such as those of Bruix et al.), hole barriers were 0.20 eV off (root mean square, and 0.64 at worst), and the change from one channel to another 0.13 eV off, while three monolayer transistors' electron barriers (Xing et al. and Liu et al.) were 0.16 to 0.63 eV under the calculated ones. The change from one contact to another is much less sure: in those spectra it was 0.23 eV off, no better than predicting no change (0.20), and in devices, mostly of thicker flakes that were calculated as one sheet, it was 0.34 eV off against 0.42, a gain that rests on one laboratory's series, with only 5 of 14 large calculated changes measured at half their size or more. One more measured contact gave no result, as its relaxation didn't settle. A later comparison, with one spectrum each of MoSSe, WSSe, PtTe₂, phosphorene, arsenene and PbI₂ (such as that of Sakano et al.), was worse: their hole barriers were 0.38 eV off (0.73 for phosphorene), and a change of channel 0.41 eV, against 0.73 for predicting none. Beyond those, only the dichalcogenides of Mo and W, PtSe₂, InSe and GaSe were compared. The other properties, the metallic compounds and most of the other contacts weren't.", "properties": {"electron barrier": {"bar": "missed, with an error of 0.23 eV in a change of contact in spectra, against 0.20 for predicting no change, though it met the bar in devices and, over all the spectra, for a change of channel", "least_change_taken_as_resolved": "0.45 eV"}, "hole barrier": {"bar": "missed, with an error of 0.23 eV in a change of contact in spectra, against 0.20 for predicting no change, though it met the bar in devices and, over all the spectra, for a change of channel", "least_change_taken_as_resolved": "0.45 eV"}}, "failed": {"a barrier's change between two contacts, against spectra": "an error in a change of 0.23 eV, against a bar of 0.40 and 0.20 for predicting no change, though it beat that against devices"}}, "limits": "This is an ideal, clean and static contact to an undoped sheet, unlike a metal that is evaporated straight onto one. The free sheet's edges are moved rigidly, which leaves out the contact's screening of the gap and the mixing of their states. Barriers read from transistors can be far lower. Only pure Fe, Co and Ni have spin, and no charge density wave is looked for, though a contact's free top layer can relax into one. The sheet can shift one thin slab's work function by up to about 0.3 eV.", "definitions": "The electron barrier is the sheet's conduction edge less the Fermi level, and the hole barrier the Fermi level less its valence edge. The spacing is between the two facing planes of atoms. The work of separation parts the two without letting either relax.", "free_sheet": {"structure": "1T", "lattice_A": [3.754, 3.754], "ionisation_energy_eV": 5.908, "electron_affinity_eV": 4.772}, "values": {"electron_barrier_eV": 0.217, "hole_barrier_eV": 0.919, "work_function_of_slab_underside_eV": 4.306, "vacuum_level_change_on_adding_sheet_eV": 0.675, "rigid_work_of_separation_J_per_m2": 0.289, "spacing_between_outer_planes_A": 3.547}, "cells": [{"contact_thickness": "3 layers", "contact_strains": [0.0011, 0.0011], "area_A2": 36.62, "weight": 1, "values": {"electron_barrier_eV": 0.217, "hole_barrier_eV": 0.919, "work_function_of_slab_underside_eV": 4.306, "vacuum_level_change_on_adding_sheet_eV": 0.675, "rigid_work_of_separation_J_per_m2": 0.289, "spacing_between_outer_planes_A": 3.547}, "largest_force_eV_per_A": 0.032, "structure_from_learned_potential": {"cell_A": [[-0.0, 6.503, 0.0], [-5.632, -3.251, 0.0], [0.0, 0.0, 27.9]], "symbols": ["Hf", "Se", "Se", "Hf", "Se", "Se", "Hf", "Se", "Se", "C", "C", "C", "C", "C", "C", "C", "C", "C", "C", "C", "C", "C", "C", "C", "C", "C", "C", "C", "C", "C", "C", "C", "C", "C", "C", "C", "C", "C", "C", "C", "C", "C", "C", "C", "C", "C", "C", "C", "C", "C", "C"], "positions_A": [[-7.326, 2.436, 19.348], [-7.326, 4.607, 20.899], [-5.447, 3.526, 17.797], [-3.57, 2.437, 19.352], [-3.568, 4.609, 20.899], [-1.693, 3.52, 17.788], [-5.45, 5.689, 19.356], [-5.449, 7.862, 20.9], [-3.573, 6.775, 17.796], [0.124, 0.026, 14.264], [-0.681, 2.349, 14.271], [-2.29, 0.491, 14.266], [-3.899, -1.368, 14.266], [-1.486, 4.672, 14.267], [-3.095, 2.813, 14.27], [-4.704, 0.956, 14.264], [-4.435, 2.348, 14.266], [-5.24, -1.831, 14.268], [-1.218, -0.438, 14.266], [-2.827, 4.207, 14.268], [-0.413, 3.743, 14.267], [-2.022, 1.884, 14.272], [-3.631, 0.026, 14.262], [0.0, 0.0, 10.693], [-0.804, 2.322, 10.693], [-2.414, 0.464, 10.693], [-4.023, -1.394, 10.693], [-1.609, 4.645, 10.693], [-3.218, 2.787, 10.693], [-4.827, 0.929, 10.693], [-0.268, 5.109, 10.693], [-1.073, 0.929, 10.693], [-2.682, -0.929, 10.693], [-4.291, 3.716, 10.693], [-1.877, 3.252, 10.693], [-3.486, 1.394, 10.693], [-5.095, -0.464, 10.693], [0.0, 0.0, 7.0], [-0.804, 2.322, 7.0], [-2.414, 0.464, 7.0], [-4.023, -1.394, 7.0], [-1.609, 4.645, 7.0], [-3.218, 2.787, 7.0], [-4.827, 0.929, 7.0], [-4.559, 2.322, 7.0], [-5.364, -1.858, 7.0], [-1.341, -0.464, 7.0], [-2.95, 4.18, 7.0], [-0.536, 3.716, 7.0], [-2.145, 1.858, 7.0], [-3.754, 0.0, 7.0]]}, "structure_after_dft": {"cell_A": [[-0.0, 6.503, 0.0], [-5.632, -3.251, 0.0], [0.0, 0.0, 27.9]], "symbols": ["Hf", "Se", "Se", "Hf", "Se", "Se", "Hf", "Se", "Se", "C", "C", "C", "C", "C", "C", "C", "C", "C", "C", "C", "C", "C", "C", "C", "C", "C", "C", "C", "C", "C", "C", "C", "C", "C", "C", "C", "C", "C", "C", "C", "C", "C", "C", "C", "C", "C", "C", "C", "C", "C", "C"], "positions_A": [[-7.323, 2.442, 19.3], [-7.323, 4.609, 20.858], [-5.446, 3.526, 17.737], [-3.569, 2.441, 19.3], [-3.568, 4.609, 20.857], [-1.692, 3.525, 17.737], [-5.446, 5.693, 19.302], [-5.446, 7.861, 20.858], [-3.57, 6.776, 17.735], [0.12, 0.025, 14.185], [-0.685, 2.348, 14.193], [-2.294, 0.49, 14.188], [-3.903, -1.368, 14.189], [-1.489, 4.67, 14.191], [-3.098, 2.812, 14.194], [-4.707, 0.954, 14.186], [-4.439, 2.348, 14.188], [-5.244, -1.833, 14.189], [-1.221, -0.439, 14.187], [-2.83, 4.206, 14.193], [-0.416, 3.741, 14.191], [-2.026, 1.883, 14.195], [-3.635, 0.025, 14.185], [0.0, 0.0, 10.669], [-0.804, 2.322, 10.669], [-2.414, 0.464, 10.669], [-4.023, -1.394, 10.669], [-1.609, 4.645, 10.669], [-3.218, 2.787, 10.669], [-4.827, 0.929, 10.669], [-0.268, 5.109, 10.669], [-1.073, 0.929, 10.669], [-2.682, -0.929, 10.669], [-4.291, 3.716, 10.669], [-1.877, 3.252, 10.669], [-3.486, 1.394, 10.669], [-5.095, -0.464, 10.669], [0.0, 0.0, 7.132], [-0.804, 2.322, 7.132], [-2.414, 0.464, 7.132], [-4.023, -1.394, 7.132], [-1.609, 4.645, 7.132], [-3.218, 2.787, 7.132], [-4.827, 0.929, 7.132], [-4.559, 2.322, 7.132], [-5.364, -1.858, 7.132], [-1.341, -0.464, 7.132], [-2.95, 4.18, 7.132], [-0.536, 3.716, 7.132], [-2.145, 1.858, 7.132], [-3.754, 0.0, 7.132]]}}], "notes_on_the_results": {"notes": ["in the slab's own method the sheet's conduction edge lies at +0.05 eV from the Fermi level, so with 0.1 eV of smearing electrons enter that band and hold the Fermi level there; the electron barrier uses HSE06's edge with its spin–orbit shift, which lies at +0.17 eV from that one"]}, "run_times": ["starting structure from the learned potential PET-MAD (51 atoms): 40 s on 16 vCPUs (AMD EPYC).", "r²SCAN+rVV10 relaxation in our DFT code (51 atoms): 90 s on 16 vCPUs (AMD EPYC).", "r²SCAN+rVV10 single point in our DFT code (51 atoms): 65 s on 16 vCPUs (AMD EPYC).", "r²SCAN+rVV10 single points on the whole and its two parts in our DFT code (51 atoms): 68 s on 16 vCPUs (AMD EPYC)."]}